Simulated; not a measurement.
{"formula": "ScFeSi2", "space_group": "Pbam", "property": "Bader charges", "method": {"name": "r²SCAN, with Bader's analysis of the density", "program": "our DFT code", "known_error": "In our tests on over 100 crystals, our DFT code's and VASP's mean charges of an element differed by 0.01 e in the median, and by about 0.3 e at most, in perchlorates, where our DFT code's match a calculation with all the electrons."}, "notes": ["Sites are numbered by element in the order of the structure's list, and are given only where an element's atoms differ by 0.05 e or more.", "A Bader charge is not an oxidation state: in a salt it's usually smaller, and in an alloy it also counts how the atoms share the space.", "Our own script averages the atoms' charges, and gives any maximum of the density on a bond between two like atoms of a non-metal or metalloid to those atoms.", "Electrons between the atoms, as in an electride, count as an atom's unless the density has a maximum there.", "The remaining notes are on the crystal's structure and ground state.", "A real form can lie above another if it is made at high pressure or temperature. DFT can also misrank two forms, as r²SCAN puts rutile above anatase, and hcp Co above bcc.", "r²SCAN puts the magnetic metals Cr, Fe and Co too low in energy beside many of their compounds, so one that has been made can seem unstable, most of all where that element is among its competing phases.", "r²SCAN can give a metal moments that are too large, or that the real one lacks, and can choose the wrong order."], "caution": "The crystal's structure or ground state is in some doubt; see the notes after the results.", "values": {"mean_charges_e": {"Sc": 1.49, "Fe": -0.29, "Si": -0.6}, "charges_of_unlike_sites_e": {"Fe1": -0.23, "Fe2": -0.33, "Si1": -1.06, "Si2": -0.93, "Si3": -0.44, "Si4": -0.19, "Si5": -0.48}, "mean_basin_volumes_Å3": {"Sc": 10.3, "Fe": 12.6, "Si": 16.9}}, "structure": {"cell": {"a": 8.977, "b": 9.674, "c": 7.85}, "sites": [["Sc", "4g", 0.1681, 0.1787, 0], ["Sc", "8i", 0.1719, 0.4544, 0.2439], ["Fe", "4e", 0, 0, 0.2454], ["Fe", "8i", 0.0832, 0.7503, 0.2504], ["Si", "4g", 0.0392, 0.6229, 0], ["Si", "4g", 0.1257, 0.8949, 0], ["Si", "4h", 0.0395, 0.629, 0.5], ["Si", "4h", 0.1128, 0.9021, 0.5], ["Si", "8i", 0.1642, 0.1814, 0.3506]], "relaxed_in": "r²SCAN", "starting_structure": "a calculated one from the Materials Project"}, "ground_state": {"method": "r²SCAN", "program": "our DFT code", "energy_above_hull_meV_per_atom": 39, "magnetic_order": "antiferromagnetic"}, "notes_on_the_results": {"notes": ["The remaining notes are on the crystal's structure and ground state.", "Another structure of this formula, one from the Materials Project in space group Cmce, lies 7 meV per atom below the crystal."]}, "run_times": {"this_property": ["Our DFT code, r²SCAN single point with Bader charges (48 atoms, 150 k-points, spin-polarised): 9.6 min on 16 vCPUs (AMD EPYC)."]}}